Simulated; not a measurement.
{"formula": "SrSc(PO4)2", "space_group": "C2/m", "property": "magnetic ordering temperature, exchange couplings and magnons", "method": {"name": "r²SCAN linear response, with a classical Monte Carlo", "program": "The DFT code and UppASD 6.0.2"}, "notes": ["These values belong to the calculated collinear order, which may well not be the real one, and another order would have others.", "The spins are turned slightly, with all the electrons free to relax, and the energy is mapped on E = −Σ J e·e over pairs of unit vectors, so a positive J favours parallel spins.", "The Curie–Weiss temperature is much rougher than an ordering temperature, and can have the wrong sign where couplings compete.", "A coupling's neighbours are the number of such pairs that an atom of its first site has, on average.", "An element's sites are numbered as they come in the structure.", "The remaining notes are on the crystal's structure and ground state.", "r²SCAN can give a metal moments that are too large, or that the real one lacks, and can choose the wrong order."], "caution": "Some of these results are doubtful; see the notes after them.", "values": {"curie_temperature_K": 77, "mean_field_temperature_K": 149, "curie_weiss_temperature_K": 149, "model_keeps_the_order": true, "magnon_bandwidth_meV": 301, "spin_wave_stiffness_meV_Å2": 337, "exchange_stiffness_pJ_per_m": 0.81, "mean_spins_with_what_they_induce_μB": {"O2": 0.5}, "chief_couplings": [{"pair": "O2–O2", "distance_Å": 3.01, "neighbours": 2, "J_meV": 16.2}, {"pair": "O2–O2", "distance_Å": 3.61, "neighbours": 1, "J_meV": 0.5}, {"pair": "O2–O2", "distance_Å": 4.99, "neighbours": 4, "J_meV": 0.45}, {"pair": "O2–O2", "distance_Å": 7.19, "neighbours": 1, "J_meV": 2.8}]}, "structure": {"cell": {"a": 8.433, "b": 5.341, "c": 7.395, "beta": 90.85}, "sites": [["Sr", "2a", 0, 0, 0], ["Sc", "2c", 0, 0, 0.5], ["P", "4i", 0.3592, 0, 0.7286], ["O", "4i", 0.2303, 0, 0.5834], ["O", "4i", 0.2957, 0, 0.923], ["O", "8j", 0.0376, 0.2634, 0.2906]], "relaxed_in": "r²SCAN", "starting_structure": "a calculated one from the Alexandria database"}, "ground_state": {"method": "r²SCAN", "program": "dft", "energy_above_hull_meV_per_atom": 118, "magnetic_order": "ferromagnetic"}, "notes_on_the_results": {"notes": ["No d or f shell in it has a moment of over 0.25 μB, so the model takes the atoms with the largest moments for its spins. Such moments needn't act as rigid spins, so its temperatures may be far off.", "An oxide or a halide without a gap is often a false metal, whose couplings can be far from the real crystal's.", "In this calculation it is a metal.", "All of one atom's couplings add up to: O2 +38.6 meV. The model fades them out between 12 and 24 Å, and each sum is of the faded ones, though the chief couplings are given whole.", "In the model this order is stable against every small turn, so no spiral, canting or other order lies lower.", "Moments this small change their size as they turn, which the model leaves out, so the temperatures may be wrong by a factor of two or more.", "The magnons are from linear spin-wave theory without anisotropy. Their stiffness is the geometric mean of three principal values that run from 140 to 550 meV Å². The higher magnons would be broadened by the electrons' spin flips. The model holds these small moments at a fixed size, so its magnons may be far off.", "The response is on a k-mesh of 588 points, with a smearing of 0.1 eV.", "A metal's distant couplings converge slowly. In our test on 142 metals of up to 16 atoms, by the force theorem, a k-mesh 1.5 times as fine, with the couplings faded out by 36 Å, changed the mean-field temperature by a median 1%. It changed those stiffnesses and magnon speeds that we would give as values by a median 3%, and one in ten by over 14%, and it reversed the order's stability against small turns in 9 of the metals.", "The remaining notes are on the crystal's structure and ground state.", "The ground state's Fermi level lies about 0.4 eV below a gap of about 5.0 eV, with 1 hole between them for every 12 atoms. The crystal's carriers and moments are those of holes in its anions' p bands. A functional without exact exchange spreads such holes too far, and so can a hybrid on the same symmetric structure. A real crystal would probably trap them, on single anions or in bonds between two, and not be a magnetic metal."]}, "run_times": {"this_property": ["r²SCAN single point (12 atoms, 96 k-points, spin-polarised, light settings): 14 s on 4 vCPUs (AMD EPYC).", "r²SCAN single point with exchange couplings (12 atoms, 588 k-points, spin-polarised): 14 min on 8 vCPUs (Intel Xeon).", "UppASD, classical Heisenberg Monte Carlo temperature scan with the model's ground state and spin waves (2 spins and 694 couplings per cell, supercells of some thousands of spins): 3.5 min on 2 vCPUs (AMD EPYC).", "Together these used 2.0 vCPU-hours."]}}